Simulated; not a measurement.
{"formula": "MoOCl2", "space_group": "C2/m", "property": "relaxed structure and ground state", "method": {"name": "RPBE", "program": "dft", "in_general": "The crystal is relaxed with density functional theory in a plane-wave PAW code, using RPBE, a GGA functional, with spin. DFT starts from a learned potential's guess (PET-MAD or PET-OMat) where that lies near the starting structure, and from the starting structure too where the guess goes far. A few collinear magnetic orders are tried wherever a moment survives, and the relaxation keeps the starting symmetry unless such an order lowers it. All this is at 0 K, for perfectly ordered crystals, without zero-point energy, spin–orbit coupling, a Hubbard U or long-range dispersion forces."}, "caution": "Some of these results are doubtful; see the notes after them.", "structure": {"cell": {"a": 16.948, "b": 3.801, "c": 6.646, "beta": 111.66}, "sites": [["Mo", "4i", 0, 0, 0.2118], ["O", "4i", 0.5, 0, 0.2171], ["Cl", "4i", 0.1041, 0, 0.5979], ["Cl", "4i", 0.1245, 0, 0.1171]], "relaxed_in": "RPBE", "starting_structure": "a calculated one from the Open Quantum Materials Database", "before_relaxation": {"space_group": "C2/m", "cell": {"a": 13.663, "b": 3.795, "c": 6.541, "beta": 105.26}, "sites": [["Mo", "4i", 0, 0, 0.2125], ["O", "4i", 0.4999, 0, 0.2186], ["Cl", "4i", 0.1245, 0, 0.5682], ["Cl", "4i", 0.1484, 0, 0.0819]]}}, "values": {"volume_Å3_per_atom": 24.87, "density_g_per_cm3": 3.05, "formation_energy_eV_per_atom": -1.248, "band_gap_eV": 0.0, "magnetic_order": "none"}, "notes_on_the_results": {"notes": ["Relaxed MoOCl₂: space group C2/m, 8 atoms in the primitive cell, 24.87 Å³ per atom, 3.05 g/cm³", "Neighbours: Mo has 2 O at 1.90 Å (178° apart), 4 Cl (2 at 2.41 and 2 at 2.52 Å) and 1 Mo at 2.82 Å [MoO₂Cl₄ octahedron, angles 81 to 109°]. O has 2 Mo at 1.90 Å (178° apart). Cl1 has 2 Mo at 2.52 Å (99° apart). Cl2 has 2 Mo at 2.41 Å (71° apart).", "The strongest bonds, judged by their lengths, form layers, and the shortest contact between those is Cl–Cl at 4.68 Å.", "DFT ends in this structure from a learned potential's guess, which lay near the starting structure.", "Formation energy: −1.248 eV per atom, from bcc Mo (space group Im-3m), O₂ molecules and Cl₂ molecules.", "Magnetism: no moments. No lower state came from starting with parallel or opposed spins. The first, coarse run had moments, which died in the relaxation.", "Band gap (RPBE): none, so it is a metal. The density of states at the Fermi level, averaged over about 0.1 eV, is 0.45 per eV per atom."], "on_the_method": {"caveats": ["Its layers, chains or molecules are all but unbound in this functional, so its volume probably depends on where the relaxation stopped."]}}, "run_times": {"this_calculation": ["The learned potential PET-MAD, first guess at the structure, which DFT may not use (8 atoms): 11 s on 4 vCPUs (AMD EPYC).", "RPBE single point, 9 runs: from 5 s (8 atoms, 120 k-points, light settings) to 52 s (8 atoms, 120 k-points, spin-polarised, light settings) on 4 vCPUs (Intel Xeon), summing to 3.5 min.", "RPBE single point, 3 runs (16 atoms, 60 k-points, spin-polarised, light settings): 8 to 15 s each on 16 vCPUs, summing to 34 s.", "RPBE relaxation, unconverged (8 atoms, 240 k-points, spin-polarised, 30 steps): 3.2 min on 16 vCPUs (AMD EPYC).", "RPBE relaxation, 3 runs (8 atoms): from 13 s to 76 s (both of those: 200 k-points, spin-polarised, 3 steps) on 16 vCPUs, summing to 2.5 min.", "RPBE single point with band energies (8 atoms, 240 k-points, bands at 296 k-points): 6 s on 16 vCPUs (AMD EPYC).", "Together these used 1.9 vCPU-hours."]}}